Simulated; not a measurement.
{"formula": "PrSb5O12", "space_group": "R-3m", "property": "Mössbauer parameters", "of": {"nucleus": "121Sb"}, "method": {"name": "r²SCAN", "program": "our DFT code", "known_error": "In our tests its isomer shifts missed 16 measured ones by 0.5 mm/s on average, and its quadrupole couplings missed 83 measured ones of various elements, three of them Sb's, by 10% in the median."}, "notes": ["The parameters are for atoms at rest. Velocities are for the γ ray of 37.13 keV. The coupling is eQVzz, for the ground level's tabulated quadrupole moment Q of −543 mb (Stone, IAEA, INDC(NDS)-0833, 2021). A site's number counts its element's sites in the structure's order.", "The isomer shift is against InSb, from the density at the nucleus by a straight line that is fitted to the measured shifts of 16 sites. In our tests that line put InSb itself at +0.47 mm/s, and not at zero. How well it ranks similar crystals hasn't been tested. Any hyperfine field from the 4f moments of Pr is left out.", "Spin–orbit coupling is left out, which can move the gradients at and beside Sb. In our tests it moved some heavy elements' by next to nothing, and Bi's in Bi₂Se₃ by over half.", "The remaining notes are on the crystal's structure and ground state.", "Pr is calculated as trivalent, with its 4f electrons held in the core, so their moment and levels are left out. Its PAW file is pslibrary's, regenerated with an added f projector that was set by agreement with VASP.", "Pr's filled 4f level can really lie above the anions' bands, and narrow the gap greatly.", "The gap in r²SCAN is usually too narrow, unless a real 4f level lies inside it.", "The ground state's values with spin–orbit coupling are our DFT code's without it, plus the changes that VASP finds in r²SCAN, since our DFT code can't add it with our PAW files that hold 4f electrons in the core."], "structure": {"cell": {"a": 7.298, "c": 16.41}, "sites": [["Pr", "3a", 0, 0, 0], ["Sb", "6c", 0, 0, 0.3491], ["Sb", "9d", 0.5, 0, 0.5], ["O", "18h", 0.1245, 0.8755, 0.1331], ["O", "18h", 0.1319, 0.8681, 0.7158]], "relaxed_in": "r²SCAN", "starting_structure": "a guess, made by putting other elements into another crystal's structure, and relaxing or resizing it with learned potentials"}, "values": {"sites": {"Sb1": {"isomer_shift_mm_per_s": -4.02, "quadrupole_coupling_mm_per_s": 16.89, "Vzz_1e21_V_per_m2": -38.5, "asymmetry": 0, "Vzz_axis": "along c"}, "Sb2": {"isomer_shift_mm_per_s": 8.38, "quadrupole_coupling_mm_per_s": 1.88, "Vzz_1e21_V_per_m2": -4.29, "asymmetry": 0.25, "Vzz_axis": "at 44° to its shortest bond (to O)"}}, "mean_isomer_shift_mm_per_s": 3.42}, "ground_state": {"method": "r²SCAN", "program": "our DFT code", "energy_above_hull_meV_per_atom": 0, "magnetic_order_without_4f_moments": "none"}, "notes_on_the_results": {"notes": ["By Löwdin's projections, Sb1's valence shell holds 1.70 s and 1.80 p electrons, of which the p orbital along the axis of Vzz holds 0.84 electrons, and the two across it 0.48 each on average; Sb2's valence shell holds 0.98 s and 1.77 p electrons, of which the p orbital along the axis of Vzz holds 0.60 electrons, and the two across it 0.59 each on average. These counts move charge from anions to cations, so they compare only between sites with like neighbours, and to about 0.03 electron. In our tests such counts followed large changes of a gradient, but not always those of about 10%. In a few test crystals an s electron was worth about −19 mm/s of shift, and a p electron +1."]}, "run_times": {"this_property": ["Our DFT code, r²SCAN single point with electric field gradients (18 atoms, 175 k-points): 11 s on 4 vCPUs (Intel Xeon).", "Our DFT code, r²SCAN single point (18 atoms, 175 k-points): 16 s on 4 vCPUs (Intel Xeon).", "Together these used 1.8 vCPU-minutes."]}}